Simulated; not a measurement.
{"formula": "Y3ScIn4", "space_group": "P4/mmm", "property": "electric field gradients and quadrupole couplings", "method": {"name": "r²SCAN", "program": "dft", "known_error": "In our tests on 74 crystals, 83 quadrupole couplings of various elements lay typically 10% from the measured ones, and within 25% four times in five, though small ones can be far off."}, "notes": ["The gradients are for atoms at rest. Vzz is the tensor's principal value of largest size. A coupling is the size of eQVzz/h, for the isotope's tabulated quadrupole moment Q (Stone, IAEA, INDC(NDS)-0833, 2021). A site's number counts its element's sites in the structure's order.", "Spin–orbit coupling is left out, which can move the gradients at and beside In. In our tests it moved some heavy elements' by next to nothing, and Bi's in Bi₂Se₃ by over half.", "The remaining notes are on the crystal's structure and ground state.", "Another structure of this formula, one from Alexandria in space group P4/mmm too, with much the same sites, lies 6 meV per atom below the crystal."], "caution": "Some of these results are doubtful; see the notes after them.", "structure": {"cell": {"a": 3.666, "c": 15.133}, "sites": [["Y", "1a", 0, 0, 0], ["Y", "2g", 0, 0, 0.2595], ["Sc", "1b", 0, 0, 0.5], ["In", "2h", 0.5, 0.5, 0.1302], ["In", "2h", 0.5, 0.5, 0.3895]], "relaxed_in": "r²SCAN", "starting_structure": "a calculated one from the Alexandria database"}, "values": {"sites": {"Y1": {"Vzz_1e21_V_per_m2": 0.33, "asymmetry": 0.0}, "Y2": {"Vzz_1e21_V_per_m2": -0.18, "asymmetry": 0.0}, "Sc": {"Vzz_1e21_V_per_m2": 0.3, "asymmetry": 0.0, "isotope": "45Sc", "quadrupole_coupling_size_MHz": 1.6, "highest_NQR_line_MHz": 0.343}, "In1": {"Vzz_1e21_V_per_m2": -3.04, "asymmetry": 0.0, "Vzz_axis": "along c", "isotope": "115In", "quadrupole_coupling_size_MHz": 56.7, "highest_NQR_line_MHz": 9.45}, "In2": {"Vzz_1e21_V_per_m2": 0.22, "asymmetry": 0.0, "Vzz_axis": "along c (towards a neighbouring In)", "isotope": "115In", "quadrupole_coupling_size_MHz": 4.11, "highest_NQR_line_MHz": 0.685}}}, "ground_state": {"method": "r²SCAN", "program": "dft", "energy_above_hull_meV_per_atom": 27, "magnetic_order": "none"}, "notes_on_the_results": {"notes": ["At In2, a coarser mesh of k-points changes the gradient by 16%.", "By Löwdin's projections, In1's p orbital along the axis of Vzz holds 0.82 electrons, and the two across it 0.76 each on average; In2's p orbital along the axis of Vzz holds 0.80 electrons, and the two across it 0.81 each on average. These counts move charge from anions to cations, so they compare only between sites with like neighbours, and to about 0.03 electron. In our tests an imbalance of under 0.2 electron followed the gradient poorly.", "At Y1, Y2 and Sc, a coarser mesh of k-points may change the gradient by up to a quarter, or by 0.04 × 10²¹ V/m² where it is small.", "The remaining notes are on the crystal's structure and ground state.", "Started from a learned potential's guess instead, DFT relaxes the crystal into another form, with space group P4/mmm and 25.28 Å³ per atom, which is 8 meV per atom lower."]}, "run_times": {"this_property": ["r²SCAN single point with electric field gradients (8 atoms, 1,936 k-points): 14 s on 16 vCPUs (AMD EPYC).", "r²SCAN single point with electric field gradients (8 atoms, 864 k-points): 20 s on 4 vCPUs (AMD EPYC).", "r²SCAN single point (8 atoms, 484 k-points): 16 s on 4 vCPUs (AMD EPYC).", "Together these used 6.1 vCPU-minutes."]}}